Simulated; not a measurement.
{"formula": "YSiO2N", "space_group": "Cmcm", "property": "electric field gradients and quadrupole couplings", "method": {"name": "r²SCAN", "program": "dft", "known_error": "In our tests on 74 crystals, 83 quadrupole couplings of various elements lay typically 10% from the measured ones, and within 25% four times in five, though small ones can be far off."}, "notes": ["The gradients are for atoms at rest. Vzz is the tensor's principal value of largest size. A coupling is the size of eQVzz/h, for the isotope's tabulated quadrupole moment Q (Stone, IAEA, INDC(NDS)-0833, 2021). A site's number counts its element's sites in the structure's order.", "The remaining notes are on the crystal's structure and ground state.", "The gap in r²SCAN is typically 20 to 30% too narrow, by our tests."], "caution": "Some of these results are doubtful; see the notes after them.", "values": {"sites": {"Y1": {"Vzz_1e21_V_per_m2": 13.8, "asymmetry": 0.16}, "Y2": {"Vzz_1e21_V_per_m2": -7.69, "asymmetry": 0.87}, "Si1": {"Vzz_1e21_V_per_m2": 1.98, "asymmetry": 0.51}, "Si2": {"Vzz_1e21_V_per_m2": 1.62, "asymmetry": 0.76}, "O1": {"Vzz_1e21_V_per_m2": 3.69, "asymmetry": 0.08, "isotope": "17O", "quadrupole_coupling_size_MHz": 2.29, "highest_NQR_line_MHz": 0.685}, "O2": {"Vzz_1e21_V_per_m2": 2.94, "asymmetry": 0.06, "isotope": "17O", "quadrupole_coupling_size_MHz": 1.82, "highest_NQR_line_MHz": 0.545}, "N1": {"Vzz_1e21_V_per_m2": 1.52, "asymmetry": 0.69, "Vzz_axis": "along a", "isotope": "14N", "quadrupole_coupling_size_MHz": 0.752, "highest_NQR_line_MHz": 0.693}, "N2": {"Vzz_1e21_V_per_m2": 1.47, "asymmetry": 0.27, "Vzz_axis": "at 28° to its shortest bond (to Si)", "isotope": "14N", "quadrupole_coupling_size_MHz": 0.726, "highest_NQR_line_MHz": 0.593}}}, "structure": {"cell": {"a": 12.176, "b": 6.983, "c": 9.139}, "sites": [["Y", "4a", 0, 0, 0], ["Y", "8e", 0.3253, 0, 0], ["Si", "4c", 0, 0.4146, 0.25], ["Si", "8g", 0.1228, 0.7866, 0.25], ["O", "8f", 0, 0.3027, 0.0913], ["O", "16h", 0.1801, 0.155, 0.5945], ["N", "4c", 0, 0.9009, 0.25], ["N", "8g", 0.1186, 0.5437, 0.25]], "relaxed_in": "r²SCAN", "starting_structure": "a calculated one from the Open Quantum Materials Database"}, "ground_state": {"method": "r²SCAN", "program": "dft", "energy_above_hull_meV_per_atom": 3, "magnetic_order": "none"}, "notes_on_the_results": {"notes": ["By Löwdin's projections, N1's p orbital along the axis of Vzz holds 1.46 electrons, and the two across it 1.57 each on average; N2's p orbital along the axis of Vzz holds 1.46 electrons, and the two across it 1.57 each on average. These counts move charge from anions to cations, so they compare only between sites with like neighbours, and to about 0.03 electron. In our tests an imbalance of under 0.2 electron followed the gradient poorly.", "Where the asymmetry is near 1, Vzz's sign and axis say little."]}, "run_times": {"this_property": ["r²SCAN single point with electric field gradients (30 atoms, 96 k-points): 8 s on 16 vCPUs (AMD EPYC).", "r²SCAN single point (30 atoms, 96 k-points): 13 s on 16 vCPUs (AMD EPYC).", "Together these used 5.6 vCPU-minutes."]}}